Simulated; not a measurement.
{"step": "SiCl3F* → SiCl3* + F*", "face": "tetragonal MoSi₂(110)", "about": "Part of a network of reactions for the thermal atomic layer deposition of MoSi2 on itself. The slab was cut from the crystal at rev-vdW-DF2's lattice (a = 3.215, c = 7.867 Å), and is 6.8 Å thick, with its lowest 50% of atoms held and Mo and Si outermost. In rev-vdW-DF2 its surface energy is 8% above that of the lowest face that was tried, (112), at chemical potentials midway between those of the film's equilibria with its two neighbouring solids. In rev-vdW-DF2's tests of this slab with Cl, CO and an adatom, a finer k-mesh than the energies' moved an energy of adsorption by up to 0.005 eV (0.2%), a wider cell (where the site was the same) by 0.007 eV (0.3%), and more held layers by 0.04 eV (2.1%), where the percentages are of those energies' mean size. The film is taken to be this form of the crystal, though it may grow in another, or be amorphous.", "method": "Plane-wave PAW DFT in our DFT code. rev-vdW-DF2 made the structures and vibrations, from starts that learned potentials proposed, and r²SCAN+rVV10, optB88-vdW and RPBE are single points on those structures. optB88-vdW is close kin to rev-vdW-DF2, so their agreement shows little, and RPBE has no dispersion, so it binds large fragments too weakly. A star marks what is adsorbed. Each fragment is alone in its cell on a clean face, where a film that grows is crowded and rough. Energies are electronic, with no zero-point energy unless they say so. The slab is Mo28Si56, with its lowest 42 atoms held, in a cell of 1.25 nm² by 25 Å, with a dipole correction. Its k-mesh is 2×2 shifted for structures and 3×3 for energies, which are extrapolated from a Gaussian smearing of 0.2 eV. Each energy had a search for lower electronic states. rev-vdW-DF2's also tested for a magnet, and the other methods have spin only where it found one. Wavenumbers are with the slab held still, so by the reduced mass the stretch of a bond to one of its atoms is too low, by up to about half where that atom is much the lighter. Reactants and products are each at their lowest found, and apart, from runs that aren't among those timed here. For a metal complex that any cycle doses, a whole silane, H2, O2, O3 and N2O, that is only among the forms in which it lands from the gas. Free molecules and solids were relaxed in rev-vdW-DF2 too, in cells and meshes of their own, and each method has one cutoff for them and the slab. Atoms count as bonded within 1.22 times the sum of their covalent radii plus 0.1 Å, and hollows of different stacking aren't told apart.", "search": "The learned potential PET-MAD began 18 scans and 40 guesses with the bonds half made, and refined the lowest, which it also tried at 24 other places. Another learned potential climbed from 32 copies of the lowest tops. DFT tried 2 of the lowest paths, and a lower one may exist. Moves between sites and conformers are taken to be faster than the step. One calculator jumped between all these structures, which is the likely cause of any warning on its trajectory's energy.", "known_errors": ["Against 15 barriers of small molecules on Ru, Rh, Ir and NiAl, derived from measurements (three are those of functionals that match molecular beams, one of them RPBE), the mean absolute error was 0.41 eV (46% of the mean size) in rev-vdW-DF2, 0.50 (55%) in r²SCAN+rVV10, 0.35 (39%) in optB88-vdW and 0.16 (18%) in RPBE. On average rev-vdW-DF2 put the 7 from the gas 0.56 eV (77%) too low, the 5 splittings on the surface 0.29 eV (31%) too low and the 3 recombinations 0.28 eV (22%) too high. In rev-vdW-DF2, 29 differences between them of over 0.2 eV (0.87 on average) were 58% off, and 86% had the right sign. So rev-vdW-DF2 missed our pass mark (0.2 eV and 25%, with differences under 50% off and 85% right in sign). RPBE met it. Trends between faces are barely tested. No measured case had a halogen, a precursor or a large ligand, or was on Mo or a silicide.", "A random 162 steps were searched again on PET-MAD alone, about three times as hard and from another seed. In rev-vdW-DF2 its top was over 0.1 eV lower (about 14% of a typical barrier) in 24, and that much higher in 11. Only 10 of the lower ones were converged saddles that lead to the products, and those were at most 0.5 eV lower.", "As a test of the program alone, VASP made r²SCAN+rVV10 single points on the same structures for 1099 steps of smaller fragments without spin. Its barriers differed from our DFT code's by a mean 0.004 eV (0.6% of their mean size), and by at most 0.03."], "outcome": "On the lowest proposed path DFT couldn't converge this step's saddle, so the barrier is only an estimate, which may be too high or too low. The top is no stationary point: DFT relaxed it with its reacting coordinates held where PET-MAD's path was highest, and with springs on any other bond within the adsorbate that was about to part. ", "reaction_energy_eV": {"rev-vdW-DF2": 0.38, "r²SCAN+rVV10": 0.46, "optB88-vdW": 0.39, "RPBE": 0.24, "range": "0.22 eV, 60% of their mean size (0.08 eV without RPBE)", "signs": "agree"}, "in_rev-vdW-DF2": {"apart": {"SiCl3F*": "Si to 1 Si; Cl to 1 Mo (×3)", "SiCl3*": "Cl to 1 Mo (×2); Si to 1 Mo and 1 Si", "F*": "F to 1 Mo"}, "at_the_top": {"bonds_to_the_slab_Å": {"F1–Mo(s)": [2.02], "Si2–Si(s)": [2.42], "Cl3–Mo(s)": [2.65], "Cl4–Mo(s)": [2.63]}, "own_bonds_Å": {"Si2–Cl3": 2.24, "Si2–Cl4": 2.25, "Si2–Cl5": 2.07}, "bader_charge_e": -1.07, "bader_charges_e": {"F1": -0.7, "Si2": 1.66, "Cl3": -0.67, "Cl4": -0.67, "Cl5": -0.69}, "work_function_eV": {"clean": 4.45, "with_it": 4.91}, "d_band_centre_of_the_bonded_atoms_when_clean_eV": -0.11, "largest_move_of_a_slab_atom_Å": 0.13, "wavenumbers_cm-1": "54i 55 64 76 101 116 146 151 172 186 206 309 348 425 537", "structure_Å": "F1 0.00 0.00 2.01; Si2 -1.52 -1.94 2.49; Cl3 -3.74 -1.61 2.58; Cl4 -1.05 -4.14 2.52; Cl5 -1.01 -1.48 4.44; Mo(s) 0.25 0.16 0.02; Si(s) -1.44 -1.85 0.07; Mo(s) -4.05 -1.38 -0.05; Mo(s) -0.63 -4.37 -0.06"}}, "run_times": ["a search for a fragment's poses with the learned potential PET-MAD (89 atoms): 913 s on 16 vCPUs (AMD EPYC).", "a search for a step's saddles with the learned potential PET-MAD (89 atoms): 1,211 s on 16 vCPUs (Intel Xeon).", "rev-vdW-DF2 search for a saddle and its ends in our DFT code, with the learned potential PET-MAD choosing the steps (89 atoms): 1,404 s on 16 vCPUs (Intel Xeon).", "rev-vdW-DF2 relaxation of a slab in our DFT code (84 atoms): 23 s on 16 vCPUs (AMD EPYC).", "rev-vdW-DF2 single point on a slab in our DFT code, with a search for lower electronic states, 3 runs (84 to 89 atoms): 23 to 478 s each on 16 vCPUs (AMD EPYC, Intel Xeon).", "r²SCAN+rVV10 single point on a slab in our DFT code, with a search for lower electronic states, 2 runs (84 to 89 atoms): 89 to 319 s each on 16 vCPUs (AMD EPYC, Intel Xeon).", "optB88-vdW single point on a slab in our DFT code, with a search for lower electronic states, 2 runs (84 to 89 atoms): 34 to 42 s each on 16 vCPUs (AMD EPYC).", "RPBE single point on a slab in our DFT code, with a search for lower electronic states, 2 runs (84 to 89 atoms): 37 to 55 s each on 16 vCPUs (AMD EPYC, Intel Xeon).", "searches for saddles and their ends with a learned potential, and not DFT (89 atoms): 17 s on one shared H100.", "rev-vdW-DF2 force constants of an adsorbate by finite differences in our DFT code (89 atoms): 651 s on 16 vCPUs (Intel Xeon)."]}